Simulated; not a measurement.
{"formula": "Ca2Ni4ZnP3", "space_group": "P-4m2", "property": "surface energy and work function", "of": {"face": "(0 0 1)", "terminations": ["half a plane of Ni, with Ca at 1.13 Å beneath it as cut", "half a plane of Ni, with ZnP at 1.24 Å beneath it as cut"]}, "method": {"name": "r²SCAN on a slab", "program": "dft", "known_error": "In our r²SCAN tests, work functions were 0.2 eV too low on average and up to 0.7 (37 faces of 16 crystals), and five elements' mean surface energies within 21% of measurement; compounds' are untested."}, "notes": ["The slab has no spin, so any moment that Ni would take up at the face is left out.", "The surface stress is rough: in our test on one face of a metal, it went from 0.8 to 1.9 N/m with the mesh and the thickness.", "The cut leaves half of one plane on each side, and a face that ends in a whole plane can have very different values.", "The slab's two sides differ, so its energy and stress are their means, and any pair of numbers is in the order of the terminations.", "The slab is bare and stoichiometric. A learned potential (PET-OMat) chose its cut and starting positions, from which r²SCAN relaxed it, with its middle held. A reconstruction may have been missed, and no other thickness was tried."], "structure": {"cell": {"a": 3.933, "c": 9.36}, "sites": [["Ca", "2g", 0, 0.5, 0.2461], ["Ni", "1a", 0, 0, 0], ["Ni", "1b", 0.5, 0.5, 0], ["Ni", "2g", 0, 0.5, 0.6329], ["Zn", "1c", 0.5, 0.5, 0.5], ["P", "1d", 0, 0, 0.5], ["P", "2g", 0, 0.5, 0.8709]], "relaxed_in": "r²SCAN", "starting_structure": "a calculated one from the Alexandria database", "slab": {"atoms": 40, "thickness_A": 18.7, "surface_cell": {"a": 5.56, "b": 5.56, "gamma": 90.0}}}, "values": {"mean_surface_energy_J_per_m2": 1.31, "work_function_eV": [3.5, 4.25], "mean_tensile_surface_stress_averaged_over_directions_N_per_m": 0.7, "outer_atoms_move_out_from_slab_middle_A": [{"Ni": -0.25}, {"Ni": -0.89}]}, "ground_state": {"method": "r²SCAN", "program": "dft", "energy_above_hull_meV_per_atom": 44, "magnetic_order": "none"}, "notes_on_the_results": {"notes": ["The cut breaks 12.9 Ca–P (3.08 Å), 9.7 Ni–P (2.23 to 2.33 Å) and 6.5 Ni–Zn (2.33 Å) bonds per nm², for the two new faces together.", "Another cut of this face gives 1.51 J/m², as the mean of its two sides."]}, "run_times": {"this_property": ["The learned potential PET-OMat, first guess at the structure, which DFT may not use (10 atoms): 12 s on 4 vCPUs (AMD EPYC).", "The learned potential PET-OMat, screening and relaxations of candidate slabs, 3 runs (at most 112 atoms): from 31 s (1 face) to 4.3 min (13 faces) on 16 vCPUs (AMD EPYC), summing to 5.5 min.", "r²SCAN relaxation in a fixed cell, 4 runs (cell with vacuum): from 32 s (20 atoms, 100 k-points, 4 steps) to 2.0 min (50 atoms, 28 k-points, 5 steps) on 16 vCPUs, summing to 4.5 min.", "r²SCAN single point, 8 runs: from 19 s (10 atoms, 1,428 k-points) to 69 s (50 atoms, 50 k-points, cell with vacuum) on 16 vCPUs, summing to 6.2 min.", "Together these used 4.3 vCPU-hours.", "These runs were for 4 cuts of its faces together."]}}